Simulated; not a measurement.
{"material": "amorphous Zr₅₆Si₂₈Al₁₁Hf₅ oxide", "family": "amorphous high-κ oxides", "design": {"base": "Zr", "second": "Hf", "second_percent": 5, "third": "Si", "third_percent": 28, "fourth": "Al", "fourth_percent": 11, "nitrogen": 0}, "nominal_atomic_percent": {"Al": 3.74, "Hf": 1.7, "O": 66.04, "Si": 9.51, "Zr": 19.02}, "method": "One cell of this glass, which learned potentials quenched from the melt and DFT then relaxed. One cell's values scatter about the glass's. Springs kept the hot anions from pairing. So fast a quench leaves more disorder than a real glass has, and the composition may really crystallise or unmix. VASP then calculated the cells in r²SCAN+rVV10 at one k-point, without spin. A cell counts as relaxed if no force is over 0.15 eV/Å. A learned potential proposes how the ions follow a strain or a field, and directions in which it slides are pinned. That can leave one cell's modulus a fifth too high. The moduli are Voigt's averages, an upper bound. Neighbours are counted within 1.32 times the cation's usual distance to its three nearest anions, and their means are over the cations. The mean bond length averages each kind of bond's median. The formation energy is from the elements' crystals and molecules, whose runs had their own cutoff and k-meshes, with no correction. The electrons' responses are plain r²SCAN's. The spectrum is of independent electrons on a finer mesh, with the empty bands raised by HSE06's shift. Tauc's line is fitted where α is 30,000 to 200,000 per cm, and no gap is given where it ends well below the cells' lowest transitions. The index is at 633 nm, from ε∞ in a finite field, with that spectrum's dispersion.", "check_against_measurements": {"summary": "Against measurements on dense films and bulk glasses of oxides and oxynitrides, this method's mean error, and its root-mean-square error in a change, were: density 1% low and 5% (45 cases); Young's modulus 18% low and 21% (29 cases); index 1% high and 3% (34 cases); dielectric constant κ 3% low and 37% (76 cases); Tauc gap 13% low and 23% (31 cases, and 1 with no value). Over amorphous materials of all sorts, they were 1% high and 2% for 50 bond lengths, and 1% high and 13% for 53 coordination numbers. No formation energy or thermal conductivity was compared.", "properties": {"density": {"bar": "met", "least_change_taken_as_resolved": "12%"}, "Young's modulus": {"bar": "missed, with an error in a change of 21% (23% among films), against a bar of 11% and 64% for predicting no change", "least_change_taken_as_resolved": "26%"}, "refractive index": {"bar": "missed, with an error in a change of 4.1% among films, against a bar of 3.5% and 19% for predicting no change", "least_change_taken_as_resolved": "7%"}, "dielectric constant κ": {"bar": "missed, with an error in a change of 37% (45% among films), against a bar of 15% and 90% for predicting no change", "least_change_taken_as_resolved": "57%"}, "Tauc gap": {"bar": "missed, with an error in a change of 23%, against a bar of 9% and 39% for predicting no change", "least_change_taken_as_resolved": "26%"}, "mean bond length": {"bar": "missed, with an error in a change of 2.7% among films, against a bar of 2% and 22% for predicting no change", "least_change_taken_as_resolved": "4%"}, "mean coordination number": {"bar": "missed, with an error in a change of 13% (15% among films), against a bar of 10% and 69% for predicting no change", "least_change_taken_as_resolved": "17%"}}}, "known_limit": "In the comparison with measurements, five of nine films with much La or Zr had a calculated κ of 1.6 to 1.8 times the measured one, though two of LaLuO₃ had a third too little. So a rise in κ that comes from adding either may not be real.", "atoms_in_the_cell": {"Al": 4, "Hf": 1, "O": 68, "Si": 10, "Zr": 20}, "density_g_per_cm3": 4.093, "youngs_modulus_gpa": 84.024, "mean_coordination": 5.171, "mean_bond_length_angstrom": 1.972, "formation_energy_ev_per_atom": -3.363, "bulk_modulus_gpa": 77.199, "shear_modulus_gpa": 31.861, "failures": [], "structure_from_the_learned_potential": {"cubic_cell_side_angstrom": 11.231, "positions_angstrom": {"Al": [[9.971, 0.942, 10.065], [9.721, 0.9, 5.459], [4.675, 1.749, 0.48], [2.012, 5.073, 4.664]], "Hf": [[7.743, 3.177, 0.536]], "O": [[7.343, 2.571, 7.054], [3.057, 4.032, 9.819], [7.956, 9.008, 7.884], [3.654, 8.554, 4.671], [7.725, 6.749, 6.381], [4.629, 8.301, 9.888], [2.398, 10.736, 5.638], [5.099, 3.151, 4.326], [10.916, 8.709, 10.046], [10.735, 2.585, 2.726], [8.9, 11.201, 6.637], [4.286, 5.887, 1.945], [1.926, 10.361, 11.051], [9.499, 11.039, 3.971], [3.246, 1.042, 3.408], [6.747, 4.333, 8.793], [10.893, 9.077, 1.428], [1.796, 3.652, 3.688], [9.412, 10.731, 9.178], [3.531, 6.389, 8.286], [7.125, 6.886, 8.969], [5.183, 5.501, 10.286], [5.073, 9.08, 1.907], [4.204, 11.01, 8.337], [2.294, 8.213, 6.681], [0.953, 8.972, 4.479], [5.269, 5.259, 6.789], [1.093, 6.111, 3.535], [9.362, 4.391, 1.343], [6.024, 2.603, 10.795], [7.185, 9.773, 10.867], [7.32, 4.811, 4.576], [8.633, 2.164, 10.028], [5.11, 0.067, 10.961], [8.864, 7.396, 0.12], [0.926, 0.853, 1.505], [6.696, 11.107, 3.658], [2.447, 1.471, 7.197], [8.242, 9.926, 2.052], [5.493, 1.096, 1.914], [4.766, 2.369, 8.197], [4.834, 0.865, 6.022], [5.6, 8.127, 7.112], [10.064, 4.702, 4.121], [0.666, 10.624, 7.54], [6.823, 3.882, 2.187], [3.611, 5.75, 4.686], [7.813, 8.977, 4.573], [8.445, 1.859, 1.866], [5.727, 6.88, 3.972], [2.121, 8.098, 2.028], [8.74, 2.184, 4.828], [9.298, 4.698, 6.927], [1.526, 4.11, 1.083], [6.96, 0.064, 8.479], [9.773, 0.113, 0.365], [2.691, 6.758, 10.947], [10.695, 7.461, 7.208], [0.457, 1.249, 10.125], [1.144, 5.209, 6.14], [0.194, 1.147, 5.67], [9.908, 7.259, 4.396], [4.049, 3.254, 1.522], [7.754, 5.222, 11.07], [8.046, 6.435, 2.361], [2.107, 8.386, 9.314], [10.62, 6.387, 1.582], [2.891, 1.548, 0.187]], "Si": [[6.752, 5.614, 9.867], [3.353, 7.385, 9.575], [4.028, 1.078, 7.391], [1.368, 0.438, 6.51], [8.063, 10.247, 3.671], [1.536, 0.684, 11.182], [8.356, 10.566, 7.958], [8.991, 6.083, 1.082], [7.1, 7.688, 7.536], [2.282, 9.167, 5.344]], "Zr": [[2.283, 2.308, 2.309], [6.279, 10.527, 1.404], [9.227, 9.302, 11.193], [5.077, 1.217, 4.081], [3.25, 4.822, 0.385], [7.393, 4.5, 6.62], [10.551, 5.891, 5.961], [4.129, 6.983, 6.279], [10.167, 0.776, 2.187], [0.09, 4.609, 2.455], [5.419, 4.817, 3.358], [1.3, 8.566, 0.154], [8.624, 3.489, 3.457], [0.124, 7.857, 3.072], [6.854, 2.09, 8.825], [7.799, 7.03, 4.235], [4.475, 4.45, 8.574], [5.481, 10.049, 9.51], [0.532, 8.755, 8.128], [4.02, 7.713, 2.804]]}}, "structure_relaxed_by_dft": {"cubic_cell_side_angstrom": 11.218, "positions_angstrom": {"Al": [[9.968, 0.947, 10.041], [9.695, 0.91, 5.448], [4.681, 1.759, 0.481], [2.014, 5.061, 4.665]], "Hf": [[7.734, 3.171, 0.528]], "O": [[7.326, 2.538, 7.059], [3.032, 4.049, 9.79], [7.976, 8.98, 7.877], [3.646, 8.546, 4.661], [7.717, 6.723, 6.376], [4.644, 8.277, 9.888], [2.376, 10.74, 5.62], [5.093, 3.151, 4.343], [10.912, 8.694, 10.03], [10.68, 2.585, 2.742], [8.885, 11.178, 6.614], [4.286, 5.891, 1.93], [1.937, 10.359, 11.062], [9.496, 11.03, 3.973], [3.253, 1.035, 3.418], [6.735, 4.316, 8.78], [10.886, 9.087, 1.428], [1.768, 3.642, 3.695], [9.407, 10.725, 9.159], [3.529, 6.391, 8.264], [7.107, 6.871, 8.955], [5.16, 5.495, 10.267], [5.079, 9.105, 1.9], [4.188, 10.98, 8.345], [2.291, 8.218, 6.681], [0.946, 8.957, 4.483], [5.268, 5.25, 6.772], [1.07, 6.103, 3.566], [9.353, 4.382, 1.341], [6.004, 2.632, 10.786], [7.199, 9.775, 10.85], [7.304, 4.812, 4.561], [8.611, 2.148, 10.024], [5.14, 0.095, 10.942], [8.863, 7.376, 0.099], [0.925, 0.894, 1.496], [6.719, 11.109, 3.645], [2.436, 1.47, 7.204], [8.252, 9.892, 2.061], [5.488, 1.116, 1.921], [4.752, 2.355, 8.195], [4.824, 0.845, 6.027], [5.601, 8.124, 7.104], [10.029, 4.704, 4.124], [0.649, 10.622, 7.532], [6.815, 3.861, 2.187], [3.611, 5.733, 4.674], [7.79, 8.964, 4.591], [8.429, 1.838, 1.852], [5.71, 6.884, 3.966], [2.115, 8.082, 2.028], [8.682, 2.184, 4.838], [9.287, 4.678, 6.913], [1.527, 4.109, 1.095], [6.95, 0.048, 8.455], [9.776, 0.114, 0.35], [2.687, 6.748, 10.927], [10.678, 7.444, 7.187], [0.467, 1.254, 10.101], [1.167, 5.199, 6.156], [0.176, 1.174, 5.674], [9.886, 7.261, 4.389], [4.051, 3.261, 1.533], [7.737, 5.206, 11.056], [8.023, 6.426, 2.353], [2.118, 8.401, 9.307], [10.611, 6.384, 1.59], [2.904, 1.561, 0.187]], "Si": [[6.735, 5.599, 9.854], [3.354, 7.384, 9.556], [4.015, 1.065, 7.397], [1.351, 0.453, 6.503], [8.068, 10.223, 3.678], [1.545, 0.698, 11.167], [8.35, 10.545, 7.941], [8.981, 6.078, 1.081], [7.101, 7.672, 7.525], [2.279, 9.165, 5.338]], "Zr": [[2.308, 2.312, 2.317], [6.299, 10.545, 1.404], [9.235, 9.287, 11.17], [5.091, 1.214, 4.092], [3.248, 4.819, 0.376], [7.385, 4.458, 6.596], [10.556, 5.867, 5.951], [4.135, 6.981, 6.257], [10.157, 0.764, 2.177], [0.084, 4.598, 2.461], [5.415, 4.81, 3.352], [1.309, 8.554, 0.153], [8.606, 3.466, 3.438], [0.11, 7.857, 3.071], [6.826, 2.067, 8.829], [7.791, 7.014, 4.24], [4.457, 4.442, 8.547], [5.488, 10.029, 9.505], [0.536, 8.744, 8.103], [4.025, 7.722, 2.783]]}}, "run_times": ["melt and quench on the learned potential PET-MAD-S 1.6 (with VASP's single points, to correct its pressure), 6 runs (98 to 103 atoms): 4,787 to 11,280 s each on 4 vCPUs (AMD EPYC).", "r²SCAN+rVV10 relaxation in VASP, 6 runs (98 to 103 atoms): 162 to 861 s each on 16 vCPUs (AMD EPYC, Intel Xeon).", "r²SCAN response to a field in VASP, 4 runs (100 to 103 atoms): 1,357 to 2,155 s each on 16 vCPUs (AMD EPYC, Intel Xeon).", "r²SCAN+rVV10 force constants in VASP, 4 runs (100 to 103 atoms): 536 to 729 s each on 16 vCPUs (AMD EPYC).", "r²SCAN+rVV10 elastic constants in VASP, 6 runs (98 to 103 atoms): 678 to 1,284 s each on 16 vCPUs (AMD EPYC, Intel Xeon).", "HSE06 levels in VASP, 4 runs (100 to 103 atoms): 208 to 253 s each on 16 vCPUs (AMD EPYC, Intel Xeon).", "r²SCAN optical spectrum in VASP, 4 runs (100 to 103 atoms): 611 to 1,001 s each on 16 vCPUs (AMD EPYC, Intel Xeon)."]}